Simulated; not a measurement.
{"formula": "GdBO3", "space_group": "C2/c", "property": "electric field gradients and quadrupole couplings", "method": {"name": "r²SCAN", "program": "dft", "known_error": "In our tests on 74 crystals, none a known magnet or with a U, 83 quadrupole couplings lay typically 10% from the measured ones, but small ones can be far off, and in four salts with nearly degenerate d orbitals Fe's Mössbauer splittings were mostly 1.6 to 3 times too large."}, "notes": ["The gradients are for atoms at rest. Vzz is the tensor's principal value of largest size. A coupling is the size of eQVzz/h, for the isotope's tabulated quadrupole moment Q (Stone, IAEA, INDC(NDS)-0833, 2021). A site's number counts its element's sites in the structure's order.", "Spin–orbit coupling is left out, which can move the gradients at and beside Gd. In our tests it moved some heavy elements' by next to nothing, and Bi's in Bi₂Se₃ by over half.", "The gradient at Gd1 and Gd2 is less sure than the known error says: in our tests on three metals, Gd's was 0.4 to 1.6 times the measured one.", "The gradients are those of the magnetic state, whose order, uneven filling of the orbitals or slight distortion can give a site a gradient or an asymmetry that the structure's symmetry forbids. Where it makes a site's atoms differ, the largest is given. An NQR line leaves out the hyperfine field of that order, which would split it.", "The remaining notes are on the crystal's structure and ground state.", "The gap in r²SCAN is typically 20 to 30% too narrow, by our tests.", "r²SCAN can choose the wrong magnetic order, or give one to a crystal that really has none."], "caution": "Some of these results are doubtful; see the notes after them.", "values": {"sites": {"Gd1": {"Vzz_1e21_V_per_m2": 10.1, "asymmetry": 0.76, "isotope": "155Gd", "quadrupole_coupling_size_MHz": 309, "highest_NQR_line_MHz": 169}, "Gd2": {"Vzz_1e21_V_per_m2": 6.37, "asymmetry": 0.31, "isotope": "155Gd", "quadrupole_coupling_size_MHz": 196, "highest_NQR_line_MHz": 99.3}, "B1": {"Vzz_1e21_V_per_m2": 0.75, "asymmetry": 0.97, "isotope": "11B", "quadrupole_coupling_size_MHz": 0.736, "highest_NQR_line_MHz": 0.422}, "B2": {"Vzz_1e21_V_per_m2": -0.77, "asymmetry": 0.98, "isotope": "11B", "quadrupole_coupling_size_MHz": 0.753, "highest_NQR_line_MHz": 0.432}, "O1": {"Vzz_1e21_V_per_m2": 7.67, "asymmetry": 0.32, "isotope": "17O", "quadrupole_coupling_size_MHz": 4.75, "highest_NQR_line_MHz": 1.4}, "O2": {"Vzz_1e21_V_per_m2": 5.18, "asymmetry": 0.2, "isotope": "17O", "quadrupole_coupling_size_MHz": 3.21, "highest_NQR_line_MHz": 0.955}, "O3": {"Vzz_1e21_V_per_m2": 7.7, "asymmetry": 0.33, "isotope": "17O", "quadrupole_coupling_size_MHz": 4.77, "highest_NQR_line_MHz": 1.4}, "O4": {"Vzz_1e21_V_per_m2": 5.45, "asymmetry": 0.12, "isotope": "17O", "quadrupole_coupling_size_MHz": 3.37, "highest_NQR_line_MHz": 1.01}, "O5": {"Vzz_1e21_V_per_m2": 5.28, "asymmetry": 0.2, "isotope": "17O", "quadrupole_coupling_size_MHz": 3.27, "highest_NQR_line_MHz": 0.973}}}, "structure": {"cell": {"a": 11.48, "b": 6.638, "c": 9.675, "beta": 112.89}, "sites": [["Gd", "4c", 0.25, 0.25, 0], ["Gd", "8f", 0.0858, 0.2433, 0.4993], ["B", "4e", 0, 0.8208, 0.25], ["B", "8f", 0.1185, 0.4637, 0.247], ["O", "4e", 0, 0.3692, 0.25], ["O", "8f", 0.0475, 0.0691, 0.8898], ["O", "8f", 0.1062, 0.3105, 0.7479], ["O", "8f", 0.1257, 0.409, 0.1058], ["O", "8f", 0.2205, 0.409, 0.3868]], "relaxed_in": "r²SCAN", "starting_structure": "a calculated one from the Materials Project"}, "ground_state": {"method": "r²SCAN", "program": "dft", "energy_above_hull_meV_per_atom": 0, "magnetic_order": "antiferromagnetic", "kind_of_order_is_decided_in_this_method": false}, "notes_on_the_results": {"notes": ["By Löwdin's projections, B1's p orbital along the axis of Vzz holds 0.58 electrons, and the two across it 0.61 each on average; B2's p orbital along the axis of Vzz holds 0.63 electrons, and the two across it 0.58 each on average. These counts move charge from anions to cations, so they compare only between sites with like neighbours, and to about 0.03 electron. In our tests an imbalance of under 0.2 electron followed the gradient poorly.", "Where the asymmetry is near 1, Vzz's sign and axis say little.", "The remaining notes are on the crystal's structure and ground state.", "The magnetic order is undecided, since the lowest states are too close to rank with confidence.", "The gap depends on the order: in r²SCAN and on the same k-points, another state, with a net moment of 2.3 μB per formula unit, has a gap that is 0.08 eV narrower."]}, "run_times": {"this_property": ["r²SCAN single point with electric field gradients (30 atoms, 144 k-points, spin-polarised): 3.6 min on 16 vCPUs (AMD EPYC).", "r²SCAN single point (30 atoms, 144 k-points, spin-polarised): 3.5 min on 16 vCPUs (AMD EPYC).", "Together these used 1.9 vCPU-hours."]}}